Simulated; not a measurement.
{"material": "A free film of monoclinic (P2₁/c) HfO2 with (-101) faces, 8 layers of cations thick, at its crystal's own lattice, with 5 × (H2O taken up) on each face of the cell", "series": ["A free film of monoclinic (P2₁/c) HfO2 with (-101) faces, 8 layers of cations thick, at its crystal's own lattice, with both faces ended alike. What changes is the ending.", "A free film of HfO2 with faces that come from the fluorite cube's {110}, 8 layers of cations thick, at its crystal's own lattice, with 5 × (H2O taken up) on each face of the cell. What changes is the phase and its face.", "A free film of monoclinic (P2₁/c) HfO2 with (-101) faces, 8 layers of cations thick, at its crystal's own lattice, with n × (H2O taken up) on each face of the cell. What changes is the number n.", "A free film of a compound in the phase monoclinic (P2₁/c) with (-101) faces, 8 layers of cations thick, at its crystal's own lattice, with 5 × (H2O taken up) on each face of the cell. What changes is the compound."], "method": "Plane-wave PAW DFT in VASP 6.6.1, with static nuclei and a 600 eV cutoff, on a neutral periodic film of Hf16O42H20 with 14 Å of vacuum and a dipole correction. It was cut from the crystal's r²SCAN+rVV10 structure (indexed on a cell of 5.087, 5.183 and 5.249 Å at 90.0°, 99.3° and 90.0°), with a face of 5.183 × 6.693 Å at 90.0°. Energies are on a 2×1 k-mesh that is shifted off Γ. Levels are on a 2×2 one with Γ, which can miss a band's edge, and so are HSE06's energies, as differences from r²SCAN+rVV10's. One-shot HSE06 is HSE06's energy and levels on r²SCAN+rVV10's orbitals, without self-consistency. There is no vibrational energy, substrate or electrode. The learned potential PET-MAD, with an electrostatic term of ours, relaxed 1165 arrangements of a face on 2 cuts of the crystal, with the inside held, and then 64 whole films. It also relaxed 10 starts made from the forms that like films take at another thickness or strain, in a smaller cell or in a like compound, or with one of its own faces on both sides. With steps from PET-MAD, r²SCAN+rVV10 relaxed 8 structures, and this is the lowest that keeps the phase. The others ended +0.04, +0.23, +0.24, +0.25, +0.30, +0.32 and +0.32 eV from it. No larger cell was searched, and no other phase unless this film or a like one fell into it. Every atom was free, with no symmetry. The other functionals' values are single points on that structure and on its crystal's. By our own marks, a film keeps its phase if at most a twentieth of its middle layers' bonds break, as few are new, and as vectors they lie within 0.42 Å of the crystal's on average. A bond that moves by over 1.2 Å counts as broken.", "known_errors": ["r²SCAN+rVV10's adsorption energies of water, with no vibrations, against 10 heats measured on oxides' powders: 39% off on average (our mark is 25%), and 10 are too large in size; the changes between them are 59% off (mark 50%), and 26 of 33 go the right way. This missed our marks.", "r²SCAN+rVV10's adsorption energies of water and ammonia, with no vibrations, against 6 from thermal desorption off single faces of TiO2 and MgO: 24% off on average (our mark is 25%), and 5 are too large in size; the changes between them are 40% off (mark 50%), and 6 of 6 go the right way. This met our marks.", "r²SCAN+rVV10's surface energies with water, against 7 measured on powders: 62% off on average (our mark is 25%), and 0 are too large in size; the changes between them are 92% off (mark 50%), and 13 of 17 go the right way. This missed our marks.", "The crystals' ionisation energies in HSE06, one-shot or self-consistent, against 9 from photoemission on oxides and GaN: 7% off on average (our mark is 10%), and 3 are too large in size; the changes between them are 71% off (mark 50%), and 24 of 27 go the right way. This missed our marks.", "A search with twice the effort, from another seed, found a lower form, by over 0.02 J/m², in 3 of 34 films with an ending or moved ions that keep their phase. The largest gain was 0.09 J/m², or 8% of their mean surface energy.", "The records give the forms so found, but a film with no such start may have missed as much.", "With hydrogen on the faces, the levels depend on which of several nearly tied arrangements is lowest. In 33 of our first 94 watered films with several forms, those within 0.1 eV of each other differed by over 0.5 eV in the vacuum's step, and by up to 1.9 eV, or 30% of an ionisation energy.", "In PBEsol, Quantum ESPRESSO's energies for each area differ from VASP's by 1.1% on average, in 82 of our bare films.", "On average over the 348 of our bare HfO2 films that had both, one-shot HSE06 differs from self-consistent HSE06 by 0.3% in the energy for each area, +0.05 eV (+0.6%) in the ionisation energy and +0.13 eV (+2.5%) in the gap.", "Another code, our DFT code, with its own PAW files, puts the polar, antipolar and tetragonal crystals' r²SCAN+rVV10 energies over the monoclinic's within 2.1 meV per cation of VASP's, and within 3.5%."], "doubts": ["Some of these results are doubtful; see the notes after them."], "thickness_at_the_crystal's_density_nm": 1.57, "r²SCAN+rVV10_phase": "Of the 76 bonds that its middle has as cut, it has broken 0, and it has made 0 new. As vectors they lie 0.04 Å from the crystal's. The coordination there is 6.7. So it keeps its phase.", "energies": {"about": "The film's energy over that of its crystal and the gases, for the area of its two faces, so it's their mean. The cell takes up 10 H2O, as free molecules at 0 K.", "surface_energy_J_per_m2": {"r²SCAN+rVV10": -0.974, "r²SCAN": -0.905, "PBEsol": -1.026, "LDA": -1.685, "one-shot HSE06": -0.654}, "the_compound's_usual_phase": "monoclinic (P2₁/c)", "the_film's_energy_over_that_phase's_crystal_and_the_gases_meV_per_cation": {"r²SCAN+rVV10": -263.7, "r²SCAN": -244.8, "PBEsol": -277.7, "LDA": -456.1, "one-shot HSE06": -177.0}, "coverage": "14.41 × (H2O taken up) per nm²", "energy_of_the_change_from_the_bare_film_eV": {"for": "each (H2O taken up)", "r²SCAN+rVV10": -1.223, "r²SCAN": -1.091, "PBEsol": -1.092, "LDA": -1.472, "one-shot HSE06": -0.921, "methods_agree_on_the_sign": "yes"}}, "r²SCAN+rVV10_stress": {"about": "The film's stress beyond its crystal's, as the mean of its two faces. It's positive where a face would shrink, and x is along the cell's first axis."}, "levels_eV": {"the_top's_vacuum_over_the_bottom's": {"r²SCAN+rVV10": -0.03, "PBEsol": -0.03, "LDA": -0.02}, "about_the_edges": "Against the vacuum beside each face. The film's own edges are its last filled and first empty levels, wherever in the film they lie. The crystal's edges are those of the bulk, placed by the mean potential at the middle layers' cations, so they leave out surface states and confinement.", "the_film's_own_edges": {"r²SCAN+rVV10": {"top": {"ionisation_energy": 6.68, "electron_affinity": 2.2}, "bottom": {"ionisation_energy": 6.71, "electron_affinity": 2.23}, "gap": 4.48}, "one-shot HSE06": {"top": {"ionisation_energy": 7.48, "electron_affinity": 1.73}, "bottom": {"ionisation_energy": 7.51, "electron_affinity": 1.76}, "gap": 5.75}}, "the_crystal's_edges": {"r²SCAN+rVV10": {"top": {"ionisation_energy": 6.82, "electron_affinity": 2.26}, "bottom": {"ionisation_energy": 6.85, "electron_affinity": 2.29}, "gap": 4.55}, "one-shot HSE06": {"top": {"ionisation_energy": 7.56, "electron_affinity": 1.8}, "bottom": {"ionisation_energy": 7.58, "electron_affinity": 1.83}, "gap": 5.76}}, "change_in_the_crystal's_ionisation_energy_from_the_bare_film_as_the_faces'_mean": {"r²SCAN+rVV10": -0.21, "one-shot HSE06": -0.21, "methods_agree_on_the_sign": "yes"}}, "r²SCAN+rVV10_structure": {"about": "Coordinations are Hoppe's effective ones, with their weighted bond lengths. An anion's charge is Bader's, with its hydrogens'. A face's anions are those down to 1.2 Å under its outer layer of cations.", "space_group_within_0.05_A": "P1", "its_cut_leaves_two_like_faces": true, "the_crystal": {"coordination": 6.8, "bond_A": 2.125, "bader_charge_e": 2.65, "anions": ["4 O on 3 cations at 2.08 Å, -1.30 e", "4 O on 4 cations at 2.19 Å, -1.35 e"]}, "layers_of_cations_from_the_top": {"coordination": [6.6, 6.8, 6.7, 6.8, 6.8, 6.7, 6.8, 6.8], "bond_A": [2.123, 2.124, 2.124, 2.124, 2.125, 2.125, 2.124, 2.129], "bader_charge_e": [2.66, 2.65, 2.65, 2.65, 2.65, 2.65, 2.65, 2.69]}, "each_face's_anions_and_any_foreign_ones_inside": {"top": ["1 O on 2 cations at 1.99 Å, -1.24 e", "2 O on 4 cations at 2.19 Å, -1.35 e", "1 OH on 1 cation at 2.09 Å, -0.68 e", "3 OH on 2 cations at 2.15 Å, -0.68 e", "2 OH2 on 0 cations, -0.00 e", "1 OH2 on 1 cation at 2.20 Å, +0.01 e"], "bottom": ["2 O on 4 cations at 2.19 Å, -1.35 e", "2 OH on 1 cation at 2.07 Å, -0.68 e", "4 OH on 2 cations at 2.12 Å, -0.67 e", "2 OH2 on 0 cations, -0.00 e"]}, "cell_A": [[5.183, 0.0, 0.0], [0.0, 6.693, 0.0], [0.0, 0.0, 34.8]], "fractional_positions": {"H": "0.5159 0.2189 0.7989; 0.3405 0.4089 0.7943; 0.9980 0.1655 0.7910; 0.2043 0.7365 0.7851; 0.7846 0.9080 0.7656; 0.5899 0.7160 0.7610; 0.8043 0.2350 0.7584; 0.3014 0.2853 0.7471; 0.1825 0.0227 0.7169; 0.8318 0.0204 0.7007; 0.8887 0.7457 0.2922; 0.2935 0.7923 0.2794; 0.7437 0.5301 0.2553; 0.2373 0.4672 0.2478; 0.3825 0.0202 0.2437; 0.1897 0.7646 0.2246; 0.6309 0.2178 0.2235; 0.7053 0.8411 0.2181; 0.5225 0.6703 0.2038; 0.0217 0.6205 0.2011", "O": "0.3365 0.2634 0.7977; 0.8304 0.1339 0.7799; 0.2712 0.6380 0.7675; 0.7694 0.7648 0.7575; 0.7464 0.4031 0.7284; 0.2422 0.3178 0.7210; 0.1589 0.8967 0.7033; 0.6536 0.0543 0.6953; 0.7409 0.6519 0.6728; 0.2509 0.5796 0.6673; 0.3271 0.1534 0.6452; 0.8311 0.3224 0.6387; 0.7520 0.9065 0.6164; 0.2360 0.8318 0.6084; 0.1633 0.4176 0.5870; 0.6595 0.5824 0.5821; 0.7397 0.1659 0.5597; 0.2561 0.0947 0.5524; 0.3371 0.6782 0.5294; 0.8377 0.8410 0.5257; 0.7573 0.4254 0.5031; 0.2406 0.3537 0.4954; 0.1587 0.9385 0.4728; 0.6584 0.1009 0.4695; 0.7406 0.6840 0.4464; 0.2574 0.6135 0.4388; 0.3411 0.1974 0.4160; 0.8399 0.3601 0.4124; 0.7606 0.9455 0.3904; 0.2421 0.8738 0.3823; 0.1625 0.4581 0.3591; 0.6575 0.6196 0.3558; 0.7448 0.1980 0.3319; 0.2620 0.1337 0.3257; 0.3566 0.7176 0.3025; 0.8464 0.8793 0.3009; 0.7751 0.4516 0.2786; 0.2674 0.3606 0.2671; 0.2128 0.9643 0.2496; 0.7116 0.1043 0.2355; 0.6970 0.6969 0.2131; 0.1953 0.6302 0.2117", "Hf": "0.0296 0.5931 0.7201; 0.5461 0.3553 0.6796; 0.4507 0.8632 0.6600; 0.9524 0.6090 0.6205; 0.0403 0.1307 0.6056; 0.5403 0.8719 0.5634; 0.4567 0.3883 0.5481; 0.9572 0.1311 0.5073; 0.0399 0.6482 0.4913; 0.5408 0.3908 0.4504; 0.4576 0.9077 0.4353; 0.9580 0.6479 0.3932; 0.0434 0.1706 0.3779; 0.5405 0.9136 0.3394; 0.4613 0.4254 0.3195; 0.9684 0.1623 0.2788"}}, "notes_on_the_results": {"doubts": ["It lies on another cut of the crystal than the one that breaks the fewest bonds, on which it ended higher or left its phase. Its cut leaves part of a rumpled layer on each face, so each of its layers here joins parts of two. Like films may lie on either cut, and a difference between them can be mainly due to that.", "The bare film that its change counts from lies on another cut of the crystal, so that change includes rearranging the film from one cut to the other.", "Some of its molecules are on no cation, and can turn at little cost, so its levels and the vacuum's step are those of just one of many nearly tied arrangements."]}, "run_times": ["a crystal's r²SCAN+rVV10 relaxation in VASP, with steps from PET-MAD (12 atoms): 473 s on 16 vCPUs (AMD EPYC).", "a search of the faces with the learned potential PET-MAD, 7 runs (48 to 78 atoms): 101 to 1,347 s each on 16 vCPUs (AMD EPYC).", "a film's r²SCAN+rVV10 relaxation in VASP, with steps from PET-MAD, 9 runs (48 to 78 atoms): 410 to 1,001 s each on 16 vCPUs (AMD EPYC, Intel Xeon).", "relaxations with the learned potential PET-MAD, 9 runs (48 to 78 atoms): 33 to 72 s each on 8 vCPUs (AMD EPYC, Intel Xeon).", "a film's single points in VASP, in r²SCAN+rVV10, r²SCAN, PBEsol and the LDA, with Bader's charges by critic2, 2 runs (48 to 78 atoms): 663 to 961 s each on 16 vCPUs (AMD EPYC).", "a film's one-shot HSE06 single point in VASP, after one in r²SCAN+rVV10, 2 runs (48 to 78 atoms): 652 to 937 s each on 16 vCPUs (AMD EPYC).", "a crystal's single points in VASP, in r²SCAN+rVV10, r²SCAN, PBEsol and the LDA, with Bader's charges by critic2 (12 atoms): 165 s on 8 vCPUs (Intel Xeon).", "a crystal's one-shot HSE06 single point in VASP, after one in r²SCAN+rVV10, 2 runs (12 atoms): 103 to 135 s each on 8 vCPUs (AMD EPYC, Intel Xeon).", "a crystal's single points in VASP, in r²SCAN+rVV10, r²SCAN, PBEsol and the LDA, with Bader's charges by critic2 (12 atoms): 176 s on 16 vCPUs (AMD EPYC).", "a film's HSE06 single point in VASP, after one in r²SCAN+rVV10 (48 atoms): 3,932 s on 32 vCPUs (AMD EPYC).", "a crystal's HSE06 single point in VASP, after one in r²SCAN+rVV10 (12 atoms): 998 s on 16 vCPUs (AMD EPYC).", "a molecule's r²SCAN+rVV10 relaxation in VASP, and its single points in the other functionals (3 atoms): 457 s on 16 vCPUs (AMD EPYC)."]}